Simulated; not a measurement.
{"formula": "CoICl", "space_group": "Pna2_1", "property": "altermagnetism and spin splitting", "method": {"name": "r²SCAN+U+rVV10 (U = 2.3 eV on Co)", "program": "dft", "known_error": "Its classing of a given order agreed with a second analysis for all 137 antiferromagnets in our tests, and r²SCAN overstated the largest splitting by 40% in the one metal that we set against photoemission (Yang et al., arXiv:2405.12575)."}, "notes": ["The remaining notes are on the crystal's structure and ground state.", "In our tests on five chlorides and bromides, the gap in r²SCAN with a U was up to 1.5 eV too narrow.", "r²SCAN+U+rVV10 can choose the wrong magnetic order, or give one to a crystal that really has none."], "values": {"is_altermagnet": true, "largest_spin_moment_within_a_sphere_μB": 2.54, "wave_type": "d", "mean_splitting_in_the_top_1_eV_of_filled_states_eV": 0.036, "mean_splitting_in_the_bottom_1_eV_of_empty_states_eV": 0.005, "largest_splitting_in_those_filled_states_eV": 0.209, "is_clearly_below_other_sorts_of_order": true, "best_other_order_less_best_altermagnet_meV_per_magnetic_atom": 5.5}, "structure": {"cell": {"a": 6.678, "b": 8.245, "c": 6.686}, "sites": [["Co", "4a", 0.0885, 0.1387, 0], ["I", "4a", 0.0935, 0.1254, 0.3902], ["Cl", "4a", 0.0874, 0.641, 0.3886]], "relaxed_in": "r²SCAN+U+rVV10 (U = 2.3 eV on Co)", "starting_structure": "a calculated one, made by putting other elements into a structure from the Materials Project or the Crystallography Open Database and relaxing it with the learned potential PET-OMat"}, "ground_state": {"method": "r²SCAN+U+rVV10", "program": "dft", "energy_above_hull_meV_per_atom": 59, "magnetic_order": "antiferromagnetic"}, "notes_on_the_results": {"notes": ["In the calculated order, spins are opposed in all of the Co–Co pairs at 3.81 Å and in all at 4.22 Å. The real crystal's pattern can be another.", "It is an altermagnet, of d-wave type. No translation or inversion takes one spin's atoms to the other's, but a twofold screw rotation does. So the two spins' bands are split, with a sign that changes across two surfaces through Γ. Of the orders that were searched, the best that isn't an altermagnet lies 5.5 meV per Co higher. That compares the best order of each sort on the structure and k-points of the search's rougher runs, and so leaves out what each gains by relaxing. An order that alternates from cell to cell is no altermagnet. For each of the 7 distinct ways to double the cell, the one that is most like this order was also run, with no atom moved from this order's own relaxed structure. The lowest of those, which alternates across the (001) planes, lies 5.9 meV per Co higher. The energy that is given for the best other order counts the lowest of the doubled cells too.", "The splittings leave out spin–orbit coupling, and are between each band and the same band of the other spin at its k-point. A mean splitting is over a mesh of 251 k-points that is skewed to keep off the planes where symmetry allows no splitting. The largest splitting found in the top 1 eV of the filled states is 0.21 eV, between −0.40 and −0.19 eV from the valence top, at a point near k = (0.02, 0.25, 0.3). Bands are paired in order of energy, which understates a splitting where they cross. Here k is in the reciprocal axes of the conventional cell."]}, "run_times": {"this_property": ["r²SCAN+U+rVV10 single point with band energies (12 atoms, 96 k-points, bands at 125 k-points, spin-polarised): 86 s on 16 vCPUs (Intel Xeon).", "r²SCAN+U+rVV10 single point, 8 runs (spin-polarised): from 19 s to 58 s (both of those: 24 atoms, 32 k-points) on 16 vCPUs, summing to 5.6 min.", "Together these used 1.9 vCPU-hours."]}}